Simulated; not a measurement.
{"fragment": "Cl", "formula": "Cl", "covered_by": "CH3CH(CH2)CH3*, 3 in the cell, or 3.2 a nm²", "abbreviations": {"CH3CH(CH2)CH3": "isobutyl, C4H9"}, "face": "NiAl(110)", "about": "Part of a network of reactions for the thermal atomic layer deposition of NiAl on itself. The slab was cut from the crystal at rev-vdW-DF2's lattice (a = 2.881 Å), and is 6.2 Å thick, with its lowest 50% of atoms held and Al and Ni outermost. In rev-vdW-DF2 it had the lowest surface energy of 8 endings of 5 low-index faces that aren't polar, each in its smallest cell, at chemical potentials midway between those of the film's equilibria with its two neighbouring solids. In rev-vdW-DF2's tests of this slab with Cl, CO and an adatom, a finer k-mesh than the energies' moved an energy of adsorption by up to 0.02 eV (1.2%), a wider cell (where the site was the same) by 0.01 eV (1.1%), and more held layers by 0.04 eV (2.9%), where the percentages are of those energies' mean size.", "method": "Plane-wave PAW DFT in our DFT code. rev-vdW-DF2 made the structures and vibrations, from starts that learned potentials proposed, and r²SCAN+rVV10, optB88-vdW and RPBE are single points on those structures. optB88-vdW is close kin to rev-vdW-DF2, so their agreement shows little. RPBE has no dispersion, so it binds large fragments too weakly, to the slab and to each other. A star marks what is adsorbed. Energies are electronic, with no zero-point energy unless they say so. PET-MAD ran with D3 dispersion. The slab is Al32Ni32, with its lowest 32 atoms held, in a cell of 0.94 nm² by 25 Å, with a dipole correction. Its k-mesh is 2×2 shifted for structures and 3×3 for energies, which are extrapolated from a Gaussian smearing of 0.2 eV. Each energy had a search for lower electronic states. rev-vdW-DF2's also tested for a magnet, and the other methods have spin only where it found one. In a bond or a structure the slab's atoms are marked (s) and the layer's (l), and z is from the slab's highest atom under the layer alone. Atoms count as bonded within 1.22 times the sum of their covalent radii plus 0.1 Å, and hollows of different stacking aren't told apart. Wavenumbers are with the slab held still, so by the reduced mass the stretch of a bond to one of its atoms is too low, by up to about half where that atom is much the lighter. The layer is held still too, so the stretch of a heavy atom's bond to one of its light atoms can be several times too low. The layer's copies are spectators, and whatever the equation names is added to them. Every structure has that same count, which stay whole on the slab but are arranged anew, and its energy is taken against the layer alone, as its own search arranged it, which needn't be the lowest way. What is added can squeeze the spectators into the rest of a small cell, which can cost more than on a wide face at this coverage. Only a metal atom that is added, bare or in a complex, may bond to spectators, and not if one of its ligands is their like. Any other bond to one counts as another species, and so as another step. Whether such a layer would form, or last at a process's temperature, isn't tested here.", "the_layer_alone_in_rev-vdW-DF2": {"copies_by_their_bonds": {"C to 1 Al": 2, "C to 1 Al and 1 Ni": 1}}, "known_errors": ["Against 9 binding energies of H, O and small molecules on Ru, Rh and Ir, derived from measurements, the mean absolute error was 0.33 eV (29% of the mean size) in rev-vdW-DF2, 0.49 (43%) in r²SCAN+rVV10, 0.33 (29%) in optB88-vdW and 0.29 (25%) in RPBE. In rev-vdW-DF2, all of them were too strong. RPBE's error is mostly that of NH₃ and two alkanes, which it binds too weakly or not at all. In rev-vdW-DF2, 7 differences between them of over 0.2 eV (0.61 on average) were 25% off, and 100% had the right sign. So rev-vdW-DF2 missed our pass mark (0.2 eV and 25%, with differences under 50% off and 85% right in sign). Trends between faces are barely tested. No measured case had a halogen, a precursor or a large ligand, or was on Mo or a compound.", "That check is of clean faces. Among spectators only two values were checked, water's binding among O on Ru and CO's barrier to burning among O on Rh (with 0.44 of a layer, against the measured 0.5), and the mean absolute error was 0.18 eV (20% of the mean size) in rev-vdW-DF2, 0.33 (37%) in r²SCAN+rVV10, 0.18 (21%) in optB88-vdW and 0.27 (30%) in RPBE. These are too few for a pass.", "A lower arrangement may exist. A fragment that is no step's reactant has seldom had such a start.", "Of 161 random states and tops on covered faces, a search twice as long from another seed found one lower by over 0.1 eV for 29 (18%), by 1.12 eV at most, and only a higher one for 25. It found one for 1 of the 2 that had none.", "In 14 random cases with no spin in the narrower cells, VASP's r²SCAN+rVV10 gave the saddles' heights over their two ends within 0.008 eV of this program's on average (1.0% of their mean size), and 0.04 eV at worst."], "search": "The learned potential PET-MAD relaxed 72 starts, and then 32 changes to the lowest. Another learned potential relaxed the lowest again. DFT relaxed 5 of the proposed structures.", "reaction": "Cl(g) → Cl*", "its_energy_eV": {"covered": {"rev-vdW-DF2": -3.53, "r²SCAN+rVV10": -3.65, "optB88-vdW": -3.53, "RPBE": -2.81, "range": "0.84 eV, 25% of their mean size (0.12 eV without RPBE)", "signs": "agree"}, "clean": {"rev-vdW-DF2": -3.32, "r²SCAN+rVV10": -3.45, "optB88-vdW": -3.29, "RPBE": -2.77}}, "rise_from_the_clean_face_eV": {"rev-vdW-DF2": -0.21, "r²SCAN+rVV10": -0.19, "optB88-vdW": -0.24, "RPBE": -0.03, "range": "0.21 eV, 125% of their mean size (0.05 eV without RPBE)", "signs": "too near zero to tell"}, "in_rev-vdW-DF2": {"bonded": "Cl to 1 Al and 1 Ni", "bonded_on_the_clean_face": "Cl to 1 Al and 2 Ni", "bonds_to_the_slab_Å": {"Cl1–Al(s)": [2.31], "Cl1–Ni(s)": [2.52]}, "bader_charge_e": -0.74, "work_function_eV": {"the_layer_alone": 4.07, "with_it": 4.09}, "wavenumbers_cm-1": "68 83 226", "to_the_nearest_spectators_Å": ["Cl1–H(l) 3.02", "Cl1–H(l) 3.05", "Cl1–H(l) 3.24"], "structure_Å": "Cl1 0.00 0.00 1.88; Al(s) -1.21 0.14 -0.08; Ni(s) 1.36 0.13 -0.23; H(l) 0.71 2.92 2.15; H(l) 2.70 -1.10 2.75; H(l) -1.75 2.72 1.60"}, "run_times": ["a search for a fragment's layers with the learned potential PET-MAD (168 atoms): 4,151 s on 16 vCPUs (AMD EPYC).", "anneals by molecular dynamics, and relaxations with a learned potential, and not DFT (103 atoms): 85 s on one shared H100.", "relaxations with a learned potential, and not DFT, 2 runs (103 to 104 atoms): 2 s each on one shared H100.", "rev-vdW-DF2 relaxation of a slab in our DFT code, 10 runs (103 to 104 atoms): 58 to 307 s each on 16 vCPUs (AMD EPYC).", "rev-vdW-DF2 single point on a slab in our DFT code, with a search for lower electronic states, 4 runs (103 to 104 atoms): 19 to 418 s each on 16 vCPUs (AMD EPYC, Intel Xeon).", "a search for a fragment's poses with the learned potential PET-MAD (65 atoms): 46 s on 16 vCPUs (AMD EPYC).", "a search for a fragment's poses among spectators with the learned potential PET-MAD (104 atoms): 303 s on 16 vCPUs (Intel Xeon).", "r²SCAN+rVV10 single point on a slab in our DFT code, with a search for lower electronic states, 2 runs (103 to 104 atoms): 140 to 244 s each on 16 vCPUs (AMD EPYC, Intel Xeon).", "optB88-vdW single point on a slab in our DFT code, with a search for lower electronic states, 2 runs (103 to 104 atoms): 43 to 55 s each on 16 vCPUs (AMD EPYC, Intel Xeon).", "RPBE single point on a slab in our DFT code, with a search for lower electronic states, 2 runs (103 to 104 atoms): 22 to 50 s each on 16 vCPUs (AMD EPYC).", "rev-vdW-DF2 force constants of an adsorbate by finite differences in our DFT code (104 atoms): 197 s on 16 vCPUs (Intel Xeon)."]}